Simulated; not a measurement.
{"formula": "Li3Nd2SmTe6", "space_group": "C2/m", "property": "orbital make-up of the electronic states", "method": {"name": "r²SCAN+rVV10, with Löwdin's projections of the states", "program": "our DFT code", "known_error": "In our tests on 61 crystals, our DFT code and VASP agreed within 0.05 eV on a centre and 1 point on a share nine times in ten, but another choice of orbitals often changes a share by 10 to 60% of itself, and typically moves a centre by 0.1 eV, or by 0.3 for an early metal's d and 0.7 for a metal's p."}, "notes": ["Our DFT code projects the states on free atoms' orbitals, made orthogonal by Löwdin's method, and our own script averages over energy, so counts and shares are approximate.", "A shell's centre is the mean energy of the middle 80% of its filled states, over all its element's atoms, and its marks are the means around their 10% and 90% points. Its count includes its share of the bonds, so a formally empty shell has one too.", "Energies are from the valence-band top, and states are counted down to −17 eV. A shell may have gaps between its marks, so its centre is a mean and needn't be a level. Weight in a distant band can pull a mark far out, and the centre too.", "The shares of the highest filled and the lowest empty state are means over any states that are degenerate with them. Those within 0.3 eV can differ, since a flatter band nearby can outweigh that state.", "The rest of the states lies in shells that aren't named, such as most elements' outer s, or in no orbital, as between the atoms. Most metals' empty p shells aren't projected on, so their neighbours' counts and shares take in part of that weight.", "The d shells of Nd and Sm are wide enough to take in part of the neighbours' states, so their weight in the filled states can be too high.", "These states are calculated without spin–orbit coupling, which would split Te 5p.", "The remaining notes are on the crystal's structure and ground state.", "Nd and Sm are calculated as trivalent, with their 4f electrons held in the core, so those moments and levels are left out. Their PAW files are pslibrary's, regenerated with an added f projector that was set by agreement with VASP.", "Sm's empty 4f level may really lie below the conduction band, and narrow the gap.", "Without spin–orbit coupling, a narrow gap in r²SCAN+rVV10 of a compound of Sb, Te, Hg or Tl can be too wide as well as too narrow.", "With spin–orbit coupling a gap in r²SCAN+rVV10 is usually too narrow, so it needn't be nearer the real one than the gap without.", "The ground state's values with spin–orbit coupling are our DFT code's without it, plus the changes that VASP finds in r²SCAN, since our DFT code can't add it with our PAW files that hold 4f electrons in the core."], "caution": "The crystal's structure or ground state is in some doubt; see the notes after the results.", "structure": {"cell": {"a": 7.661, "b": 13.268, "c": 7.5, "beta": 109.85}, "sites": [["Li", "2a", 0, 0, 0], ["Li", "4g", 0, 0.3334, 0], ["Nd", "4h", 0, 0.1667, 0.5], ["Sm", "2d", 0, 0.5, 0.5], ["Te", "4i", 0.2565, 0, 0.7607], ["Te", "8j", 0.2479, 0.1651, 0.2387]], "relaxed_in": "r²SCAN+rVV10", "starting_structure": "a calculated one from the Alexandria database"}, "values": {"filled_shells": {"Nd 5d": {"electrons_per_atom": 1.9, "centre_eV": null, "lower_mark_eV": null, "upper_mark_eV": -1.2}, "Sm 5d": {"electrons_per_atom": 1.9, "centre_eV": null, "lower_mark_eV": null, "upper_mark_eV": -1.2}, "Te 5s": {"electrons_per_atom": 1.7, "centre_eV": -10.37, "lower_mark_eV": -10.7, "upper_mark_eV": -9.5}, "Te 5p": {"electrons_per_atom": 4.8, "centre_eV": -1.95, "lower_mark_eV": -3.2, "upper_mark_eV": -0.8}}, "shares_within_0.3_eV_of_the_valence_band_top_percent": {"Te 5p": 95, "Nd 5d": 2, "Sm 5d": 1, "the rest": 2}, "shares_within_0.3_eV_of_the_conduction_band_bottom_percent": {"Nd 5d": 57, "Sm 5d": 26, "Te 5p": 10, "the rest": 7}, "shares_of_the_highest_filled_state_percent": {"Te 5p": 97, "the rest": 3}, "shares_of_the_lowest_empty_state_percent": {"Nd 5d": 58, "Sm 5d": 27, "Te 5p": 7, "the rest": 7}}, "ground_state": {"method": "r²SCAN+rVV10", "program": "our DFT code", "energy_above_hull_meV_per_atom": 3, "magnetic_order_without_4f_moments": "none"}, "notes_on_the_results": {"notes": ["Part of Nd 5d lies far down, among the s bands, which pull its lower mark down to −8.3 eV, and can pull its centre too, which comes out at −2.56 eV, so neither is given as a value.", "Part of Sm 5d lies far down, among the s bands, which pull its lower mark down to −8.4 eV, and can pull its centre too, which comes out at −2.57 eV, so neither is given as a value.", "The remaining notes are on the crystal's structure and ground state.", "The ground state's band edges weren't searched for again with spin–orbit coupling, so its gap with that may be too wide."]}, "run_times": {"this_property": ["Our DFT code, r²SCAN+rVV10 single point with density of states (12 atoms, 4×4×4 k-mesh, 648-point k-mesh for the density of states): 76 s on 16 vCPUs (Intel Xeon)."]}}